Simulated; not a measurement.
{"formula": "C10H12N2O6SZn", "space_group": "C2/c", "property": "orbital make-up of the electronic states", "method": {"name": "r²SCAN+rVV10, with Löwdin's projections of the states", "program": "our DFT code", "known_error": "In our tests on 61 crystals, our DFT code and VASP agreed within 0.05 eV on a centre and 1 point on a share nine times in ten, but another choice of orbitals often changes a share by 10 to 60% of itself, and typically moves a centre by 0.1 eV, or by 0.3 for an early metal's d and 0.7 for a metal's p."}, "notes": ["Our DFT code projects the states on free atoms' orbitals, made orthogonal by Löwdin's method, and our own script averages over energy, so counts and shares are approximate.", "A shell's centre is the mean energy of the middle 80% of its filled states, over all its element's atoms, and its marks are the means around their 10% and 90% points. Its count includes its share of the bonds, so a formally empty shell has one too.", "What a shell has below the lowest energy that is counted, as in the 2s bands of N, O and F, is left out, so its count can be short.", "In our tests against measurement (in arXiv:1505.05245 and arXiv:2007.11150), r²SCAN put the d states of Zn and Cd 1.6 to 3.2 eV too high.", "Energies are from the valence-band top, and states are counted down to −12 eV, or −17 for Zn 3d. A shell may have gaps between its marks, so its centre is a mean and needn't be a level. Weight in a distant band can pull a mark far out, and the centre too.", "The shares of the highest filled and the lowest empty state are means over any states that are degenerate with them. Those within 0.3 eV can differ, since a flatter band nearby can outweigh that state.", "The rest of the states lies in shells that aren't named, such as most elements' outer s, or in no orbital, as between the atoms. Most metals' empty p shells aren't projected on, so their neighbours' counts and shares take in part of that weight.", "The remaining notes are on the crystal's structure and ground state.", "The gap in r²SCAN+rVV10 is typically 20 to 30% too narrow, by our tests."], "structure": {"cell": {"a": 15.142, "b": 12.583, "c": 6.641, "beta": 104.01}, "sites": [["N", "8f", 0.0896, 0.1452, 0.2775], ["H", "8f", 0.069, 0.1212, 0.7697], ["H", "8f", 0.0979, 0.3963, 0.1046], ["H", "8f", 0.0896, 0.4552, 0.3042], ["H", "8f", 0.2069, 0.2322, 0.3148], ["H", "8f", 0.1922, 0.4264, 0.6557], ["H", "8f", 0.2362, 0.1071, 0.8256], ["Zn", "4e", 0, 0.2738, 0.25], ["C", "8f", 0.05, 0.0491, 0.2657], ["C", "8f", 0.1013, 0.044, 0.7824], ["C", "8f", 0.1797, 0.1522, 0.3064], ["C", "8f", 0.1948, 0.0361, 0.8126], ["C", "8f", 0.2353, 0.0636, 0.3246], ["O", "8f", 0.0266, 0.2772, 0.5922], ["O", "8f", 0.078, 0.4134, 0.8539], ["O", "8f", 0.1009, 0.3841, 0.2538], ["S", "4e", 0, 0.6554, 0.25]], "relaxed_in": "r²SCAN+rVV10", "starting_structure": "a measured one from the Crystallography Open Database"}, "values": {"filled_shells": {"N 2p": {"electrons_per_atom": 3.6, "centre_eV": -4.22, "lower_mark_eV": -9.5, "upper_mark_eV": -0.8}, "H 1s": {"electrons_per_atom": 0.6, "centre_eV": -5.95, "lower_mark_eV": -9.6, "upper_mark_eV": -3.0}, "Zn 3d": {"electrons_per_atom": 10.0, "centre_eV": -3.86, "lower_mark_eV": -5.3, "upper_mark_eV": -2.0}, "C 2p": {"electrons_per_atom": 2.8, "centre_eV": -4.72, "lower_mark_eV": -9.7, "upper_mark_eV": -1.1}, "O 2p": {"electrons_per_atom": 5.0, "centre_eV": -3.24, "lower_mark_eV": -7.2, "upper_mark_eV": -0.5}, "S 3p": {"electrons_per_atom": 1.2, "centre_eV": -6.01, "lower_mark_eV": -7.2, "upper_mark_eV": -3.3}}, "shares_within_0.3_eV_of_the_valence_band_top_percent": {"C 2p": 33, "O 2p": 25, "N 2p": 22, "Zn 3d": 13, "H 1s": 2, "the rest": 5}, "shares_within_0.3_eV_of_the_conduction_band_bottom_percent": {"C 2p": 71, "N 2p": 25, "the rest": 4}, "shares_of_the_highest_filled_state_percent": {"C 2p": 87, "N 2p": 11, "O 2p": 2}, "shares_of_the_lowest_empty_state_percent": {"C 2p": 66, "N 2p": 29, "the rest": 4}}, "ground_state": {"method": "r²SCAN+rVV10", "program": "our DFT code", "energy_above_hull_meV_per_atom": 180, "magnetic_order": "none"}, "run_times": {"this_property": ["Our DFT code, r²SCAN+rVV10 single point with density of states (64 atoms, 36 k-points, 324-point k-mesh for the density of states): 2.0 min on 16 vCPUs (AMD EPYC)."]}}